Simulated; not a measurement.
{"material": "amorphous SiO₂/largely crystalline HfO₂ with an oxide layer of 50% Ga and 50% Sc", "family": "dipole layers between amorphous silica and largely crystalline hafnia", "design": {"dopant": "Ga", "codopant": "Sc", "share": 50}, "added_cations_1e14_per_cm2": {"Ga": 3.63, "Sc": 3.63}, "method": "Learned potentials made this structure. NEP89 quenched the two films, and PET-MAD relaxed them, and then, with every mass set to 25 u, melted the middle of the stack at 5000 K, held it at 3200 K for 4.5 ps, cooled it to 1400 K in 9 ps and then to 100 K, and relaxed it. r²SCAN at 500 eV (PAW, Γ point, dipole correction) then relaxed it for up to 12 steps, towards 0.12 eV/Å. Atoms tagged 0 stayed where the potentials put them, and those tagged 2 moved as one body. The undoped stacks' and crystalline oxides' values were calculated beforehand in the DFT code, with the same PAW files. A threshold shift is the vacuum step of a blank, which is the same stack with a layer of HfO₂, less this stack's.", "check_against_measurements": "This method missed its check: for six elements, differences between mean shifts were 0.32 V off, where 0.25 was allowed and predicting no change gives 0.44. That supports a large change's direction, and not its size. The other quantities are unchecked. No measured shift was compared for Ga. Measured with Sc alone, in other stacks: −0.05 V for a whole film of its oxide, with fixed charge taken out (Adachi et al., ECS Transactions 11(4), 157, 2007).", "limits": "There is no silicon channel, gate metal or fixed charge, and the layer was put at the interface by hand. The potentials have no explicit long-range electrostatics. PET-MAD's energies favour large dipoles more than r²SCAN's do, so it probably exaggerates differences between layers. The slab's free faces can set its gap. The melt's height is fixed by an assumed volume for each oxide, which the added thickness mostly repeats.", "note": "This is one small glass. Its step scatters from glass to glass by 0.6 to 1.2 V, depending on the layer, so only the mean of many is a prediction. A state's shares are as the DFT code divides it among the atoms, and another division would give other shares.", "zero_of_the_shifts": "The blank only adds HfO₂ to HfO₂, which should shift nothing, yet its vacuum step lies 0.26 ± 0.05 V from that of the stack with no layer, for an unknown cause. So the zero of these shifts is unsure by about that much, and those from the blank were mostly more negative than the measured ones. This layer's mean shift is negative from the blank and positive from the stack with no layer, so the calculation doesn't show which way it moves a threshold.", "threshold_shift_of_all_cells_V": {"mean": -0.052, "standard_error": 0.061, "cells": 126, "mean_from_the_stack_with_no_layer": 0.207}, "r2SCAN": {"vacuum_step_hafnia_less_silica_eV": -0.625, "slab_gap_eV": 3.423, "highest_filled_state_shares": {"O": 0.95, "Si": 0.0, "Hf": 0.05, "Sc": 0.0, "Ga": 0.0}, "lowest_empty_state_shares": {"O": 0.44, "Si": 0.02, "Hf": 0.1, "Sc": 0.34, "Ga": 0.11}, "threshold_shift_V": -0.401, "largest_force_left_eV_per_angstrom": 0.083, "dopants": {"Ga": {"effective_coordination_number": 3.96, "oxygen_bond_angstrom": 1.858, "share_of_its_oxygens_on_Si": 0.38, "share_of_its_oxygens_on_Hf": 0.54}, "Sc": {"effective_coordination_number": 4.16, "oxygen_bond_angstrom": 2.035, "share_of_its_oxygens_on_Si": 0.47, "share_of_its_oxygens_on_Hf": 0.53}}, "Si_O_Si_bridges": 43, "oxygens_on_one_Si": 10, "O_O_bonds": 0}, "structure_from_the_learned_potentials": {"cell_angstrom": [10.5, 10.5, 28.0], "elements": "O Si O Si O O O O O O Si O Si O O O O Si O Si O O O Si O O Si O O O O Si Si Si O O Si O Si O O O O O O O Si Si Si O Si O Si Si O Si O O O O Si O Si Si O O O O O O Si O O Hf O O O O O O O Hf O O Hf O O Hf Hf Hf Hf O O O O O Hf O O O O O Hf O Hf Hf Hf O Hf O Hf Hf O O O Hf O Hf Hf O O O O Hf O O O O O O Hf O O Hf O O Hf O O Hf Hf O O O Sc Ga Ga O Sc O Ga O O Sc O O O O O O O O Ga Sc", "tags": "10001100010110110101101110011001111100011100111000100111100001000000010011211212221112221112221121211221212112211211211221221222211222112112221111111111111111111111", "positions_angstrom": [[1.566, 3.621, 9.732], [8.499, 0.38, 6.228], [6.005, 5.307, 7.82], [9.253, 5.872, 6.763], [3.091, 0.107, 12.177], [4.302, 3.997, 9.462], [2.183, 1.842, 8.009], [8.112, 10.235, 7.671], [0.698, 2.908, 6.088], [5.785, 9.131, 8.991], [9.8, 2.844, 6.935], [6.944, 3.58, 9.716], [1.073, 2.174, 9.1], [5.594, 0.103, 7.201], [9.782, 8.071, 13.049], [6.118, 9.724, 11.557], [1.512, 9.627, 7.677], [6.336, 8.603, 10.374], [10.091, 1.973, 8.272], [8.848, 7.243, 9.618], [3.174, 3.594, 11.84], [7.318, 10.379, 5.216], [6.954, 0.817, 9.671], [2.979, 4.243, 10.385], [6.172, 2.037, 11.771], [7.854, 5.862, 5.93], [1.434, 7.113, 5.914], [7.939, 8.525, 10.035], [2.784, 8.31, 9.673], [1.994, 0.681, 5.648], [9.397, 4.352, 7.301], [0.178, 8.328, 11.704], [1.651, 0.59, 11.706], [8.504, 3.982, 13.709], [6.058, 4.778, 11.764], [4.028, 7.867, 12.087], [5.011, 2.874, 6.013], [5.503, 6.865, 5.713], [4.252, 7.87, 5.72], [8.206, 6.055, 10.571], [1.581, 7.619, 11.984], [1.285, 1.025, 10.211], [9.069, 6.907, 8.026], [4.816, 9.271, 5.005], [10.251, 7.753, 10.27], [2.872, 5.856, 10.548], [6.861, 3.437, 11.337], [2.5, 8.381, 8.069], [2.096, 2.129, 6.404], [8.59, 2.023, 6.205], [2.901, 7.385, 11.03], [5.71, 4.23, 5.432], [5.738, 3.947, 8.696], [6.82, 6.178, 11.489], [8.314, 0.586, 12.068], [6.919, 0.651, 11.298], [9.558, 2.898, 14.281], [1.685, 7.072, 7.533], [0.053, 6.23, 5.795], [9.991, 10.393, 5.922], [1.025, 9.971, 6.147], [3.873, 4.862, 14.87], [6.66, 10.376, 8.383], [6.28, 5.552, 6.219], [3.852, 8.416, 7.187], [5.303, 1.534, 5.131], [3.381, 3.003, 5.979], [5.571, 2.79, 7.557], [1.128, 8.597, 5.319], [1.164, 1.8, 12.697], [5.718, 0.02, 5.578], [2.946, 6.941, 5.228], [1.05, 4.972, 19.379], [6.109, 0.694, 18.581], [6.293, 9.039, 21.176], [6.565, 9.726, 17.048], [1.401, 10.163, 19.369], [6.291, 3.792, 21.177], [10.443, 8.377, 16.366], [8.044, 3.466, 22.988], [8.043, 8.717, 22.989], [4.541, 4.906, 21.47], [7.065, 4.07, 14.388], [2.228, 0.242, 16.816], [9.273, 1.616, 18.793], [9.792, 9.04, 21.172], [1.05, 1.024, 22.935], [8.042, 10.155, 21.462], [9.781, 6.084, 18.842], [2.622, 6.07, 18.852], [8.567, 9.081, 17.255], [9.795, 1.065, 20.981], [4.544, 1.024, 22.935], [2.79, 3.793, 21.178], [3.664, 2.009, 14.879], [4.974, 9.926, 14.596], [4.544, 10.154, 21.463], [4.432, 10.463, 19.383], [1.04, 3.464, 22.995], [6.82, 5.776, 17.09], [2.658, 8.746, 14.638], [6.292, 6.316, 20.986], [2.792, 7.57, 22.567], [7.878, 8.245, 15.306], [2.792, 2.317, 22.562], [5.889, 5.201, 15.463], [9.793, 2.319, 22.563], [2.948, 7.765, 17.37], [0.333, 1.569, 16.316], [1.038, 8.717, 22.99], [1.042, 4.904, 21.47], [1.286, 8.977, 17.805], [7.034, 2.478, 18.655], [2.795, 1.07, 20.975], [8.166, 4.914, 19.368], [2.762, 1.152, 18.828], [4.538, 3.464, 22.991], [3.066, 6.762, 15.58], [3.446, 3.393, 16.546], [9.796, 3.789, 21.176], [8.035, 1.027, 22.933], [8.705, 7.735, 18.535], [1.048, 6.276, 22.939], [1.041, 10.156, 21.462], [8.006, 10.472, 19.109], [2.797, 6.32, 20.983], [2.791, 9.044, 21.18], [9.792, 6.316, 20.985], [8.044, 6.276, 22.941], [9.913, 5.353, 17.039], [6.355, 4.504, 18.551], [6.291, 1.066, 20.977], [4.544, 8.714, 22.989], [6.293, 7.568, 22.567], [4.553, 5.208, 19.26], [5.115, 7.17, 15.336], [9.793, 7.572, 22.565], [9.114, 2.219, 16.918], [10.017, 10.45, 17.6], [6.29, 2.319, 22.56], [8.044, 4.906, 21.468], [4.543, 6.273, 22.945], [0.981, 7.403, 18.94], [0.74, 1.986, 18.342], [0.672, 8.667, 14.58], [3.798, 9.261, 13.218], [6.066, 8.724, 15.548], [1.464, 3.172, 15.514], [9.768, 1.177, 13.212], [0.476, 9.934, 11.982], [8.472, 7.14, 13.95], [7.034, 6.864, 12.926], [1.257, 6.542, 14.784], [2.637, 3.017, 13.57], [9.244, 5.43, 14.048], [5.363, 3.817, 16.807], [4.576, 1.256, 17.253], [5.844, 7.093, 10.589], [10.49, 0.19, 14.785], [3.113, 3.028, 18.426], [2.554, 5.266, 16.962], [8.31, 3.584, 12.118], [3.866, 0.414, 15.778], [0.287, 4.932, 15.485]]}, "structure_after_r2SCAN": {"cell_angstrom": [10.5, 10.5, 28.0], "elements": "O Si O Si O O O O O O Si O Si O O O O Si O Si O O O Si O O Si O O O O Si Si Si O O Si O Si O O O O O O O Si Si Si O Si O Si Si O Si O O O O Si O Si Si O O O O O O Si O O Hf O O O O O O O Hf O O Hf O O Hf Hf Hf Hf O O O O O Hf O O O O O Hf O Hf Hf Hf O Hf O Hf Hf O O O Hf O Hf Hf O O O O Hf O O O O O O Hf O O Hf O O Hf O O Hf Hf O O O Sc Ga Ga O Sc O Ga O O Sc O O O O O O O O Ga Sc", "tags": "10001100010110110101101110011001111100011100111000100111100001000000010011211212221112221112221121211221212112211211211221221222211222112112221111111111111111111111", "positions_angstrom": [[1.537, 3.562, 9.737], [8.499, 0.38, 6.228], [6.005, 5.307, 7.82], [9.253, 5.872, 6.763], [2.951, -0.182, 12.16], [4.292, 4.009, 9.456], [2.183, 1.842, 8.009], [8.112, 10.235, 7.671], [0.698, 2.908, 6.088], [5.866, 9.056, 8.913], [9.8, 2.844, 6.935], [6.921, 3.508, 9.69], [1.065, 2.126, 9.105], [5.594, 0.103, 7.201], [9.734, 7.883, 13.005], [6.004, 9.628, 11.489], [1.512, 9.627, 7.677], [6.318, 8.514, 10.326], [10.091, 1.973, 8.272], [8.82, 7.144, 9.622], [3.165, 3.412, 11.805], [7.318, 10.379, 5.216], [6.939, 0.764, 9.701], [2.955, 4.147, 10.395], [6.05, 1.957, 11.738], [7.854, 5.862, 5.93], [1.434, 7.113, 5.914], [7.945, 8.428, 10.112], [2.778, 8.232, 9.669], [1.994, 0.681, 5.648], [9.397, 4.352, 7.301], [0.112, 8.228, 11.673], [1.568, 0.436, 11.671], [8.419, 3.762, 13.61], [6.008, 4.694, 11.729], [4.015, 7.62, 12.067], [5.011, 2.874, 6.013], [5.503, 6.865, 5.713], [4.252, 7.87, 5.72], [8.134, 5.92, 10.473], [1.564, 7.635, 11.995], [1.293, 0.951, 10.181], [9.069, 6.907, 8.026], [4.816, 9.271, 5.005], [10.247, 7.566, 10.267], [2.731, 5.745, 10.573], [6.782, 3.336, 11.3], [2.5, 8.381, 8.069], [2.096, 2.129, 6.404], [8.59, 2.023, 6.205], [2.848, 7.275, 11.012], [5.71, 4.23, 5.432], [5.738, 3.947, 8.696], [6.745, 6.09, 11.378], [8.157, 0.474, 12.177], [6.814, 0.558, 11.325], [9.506, 2.731, 14.209], [1.685, 7.072, 7.533], [0.053, 6.23, 5.795], [9.991, 10.393, 5.922], [1.025, 9.971, 6.147], [3.73, 4.328, 14.76], [6.66, 10.376, 8.383], [6.28, 5.552, 6.219], [3.852, 8.416, 7.187], [5.303, 1.534, 5.131], [3.381, 3.003, 5.979], [5.571, 2.79, 7.557], [1.128, 8.597, 5.319], [1.113, 1.618, 12.698], [5.718, 0.02, 5.578], [2.946, 6.941, 5.228], [0.895, 4.396, 19.303], [5.923, 0.099, 18.547], [6.113, 8.416, 21.116], [6.364, 9.149, 17.042], [1.22, 9.566, 19.328], [6.111, 3.169, 21.118], [10.264, 7.887, 16.249], [7.864, 2.843, 22.929], [7.863, 8.095, 22.93], [4.361, 4.284, 21.411], [6.973, 3.757, 14.286], [2.041, -0.289, 16.81], [9.086, 1.038, 18.756], [9.612, 8.417, 21.113], [0.87, 0.401, 22.876], [7.862, 9.532, 21.403], [9.612, 5.485, 18.77], [2.451, 5.523, 18.813], [8.381, 8.547, 17.233], [9.615, 0.443, 20.922], [4.364, 0.401, 22.876], [2.609, 3.17, 21.118], [3.485, 1.49, 14.84], [4.904, 9.527, 14.551], [4.363, 9.531, 21.404], [4.244, 9.856, 19.329], [0.86, 2.841, 22.936], [6.632, 5.258, 17.1], [2.612, 8.402, 14.67], [6.112, 5.694, 20.927], [2.612, 6.947, 22.508], [7.724, 7.846, 15.268], [2.611, 1.694, 22.503], [5.746, 4.703, 15.464], [9.612, 1.697, 22.504], [2.752, 7.268, 17.32], [0.262, 1.089, 16.362], [0.858, 8.094, 22.93], [0.862, 4.282, 21.411], [1.063, 8.408, 17.768], [6.852, 1.883, 18.597], [2.614, 0.447, 20.916], [8.015, 4.293, 19.298], [2.581, 0.56, 18.814], [4.358, 2.841, 22.932], [2.957, 6.28, 15.55], [3.313, 2.838, 16.546], [9.615, 3.166, 21.117], [7.855, 0.404, 22.874], [8.575, 7.157, 18.457], [0.868, 5.654, 22.88], [0.861, 9.533, 21.403], [7.823, 9.875, 19.059], [2.617, 5.697, 20.924], [2.61, 8.422, 21.121], [9.612, 5.693, 20.926], [7.864, 5.653, 22.882], [9.811, 4.829, 16.937], [6.185, 3.92, 18.516], [6.11, 0.444, 20.918], [4.363, 8.091, 22.93], [6.113, 6.945, 22.508], [4.37, 4.593, 19.214], [4.993, 6.67, 15.271], [9.612, 6.949, 22.506], [9.0, 1.688, 16.881], [9.84, 9.9, 17.575], [6.11, 1.696, 22.501], [7.864, 4.283, 21.409], [4.362, 5.65, 22.886], [0.792, 6.82, 18.876], [0.562, 1.417, 18.4], [0.618, 8.276, 14.557], [3.69, 8.976, 13.198], [5.912, 8.257, 15.465], [1.338, 2.715, 15.561], [9.732, 0.927, 13.229], [0.296, 9.854, 11.84], [8.389, 6.912, 13.841], [6.985, 6.866, 12.753], [1.197, 6.106, 14.699], [2.695, 2.771, 13.568], [9.116, 5.214, 13.959], [5.245, 3.256, 16.738], [4.41, 0.701, 17.212], [5.788, 6.999, 10.444], [10.443, -0.17, 14.725], [2.922, 2.434, 18.382], [2.559, 4.767, 16.917], [8.251, 3.429, 12.019], [3.669, -0.119, 15.737], [0.147, 4.456, 15.35]]}, "run_times": ["melt and quench of 2 cells with the learned potential PET-MAD, 64 runs (164 atoms): 2,582 to 6,351 s each on 4 vCPUs (AMD EPYC, Intel Xeon).", "r²SCAN relaxation, 127 runs (164 atoms): 113 to 1,102 s each on 16 vCPUs (AMD EPYC, Intel Xeon).", "HSE06 single point, 4 runs (164 atoms): 692 to 893 s each on 16 vCPUs (AMD EPYC, Intel Xeon)."]}